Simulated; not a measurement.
{"formula": "Mo2Ni8Pd", "space_group": "C2/m", "property": "magnetic ground state among collinear orders", "method": {"name": "r²SCAN", "program": "dft", "known_error": "On metals of V to Ni other than oxides and halides in our tests, it told rightly whether a magnet has a net moment or is an antiferromagnet in 82 of 96, made strong magnets' net moments 14% too large on average, and gave moments to 13 of 22 that have no magnetic order. Its competing phases and elements may have used any of our builds. Put on one zero, their energies agreed within 0.13 meV per atom in nine of ten, but about one magnetic run in fifty ended in another state."}, "notes": ["The moments are spins alone, and a site's is that within a sphere whose radius is about 0.4 of its atom's shortest bond.", "A label such as Ni1 counts that element's sites, in the structure's order.", "Moments that are too large can reverse the polarisation's sign, as they do in iron.", "In our tests r²SCAN made most magnetic metals' net moments too large, a few by over half. A weak moment can be several times too large, and even a large one may not be real."], "caution": "Some of these results are doubtful; see the notes after them.", "values": {"magnetic_order": "ferromagnetic", "kind_of_order_is_decided_in_this_method": true, "net_moment_μB_per_formula_unit": 3.83, "magnetisation_T": 0.34, "site_moments_μB": {"Mo": 0.15, "Ni1": 0.48, "Ni2": 0.35, "Ni3": 0.45, "Ni4": 0.53, "Pd": 0.15}, "spin_polarisation_at_fermi_level_percent": -44, "list_of_orders": [{"order": "parallel spins", "energy_meV_per_magnetic_atom": 0}, {"order": "spins opposed in half of the Ni1–Ni4 pairs at 2.50 Å, none of the Ni2–Ni3 pairs at 2.52 Å, half of the Ni3–Ni4 pairs at 2.64 Å, none of the Ni1–Ni3 pairs at 3.66 Å and all of the Ni4–Ni4 pairs at 3.76 Å", "energy_meV_per_magnetic_atom": 6.2}, {"order": "spins opposed in half of the Ni1–Ni4 pairs at 2.50 Å, none of the Ni2–Ni3 pairs at 2.52 Å, half of the Ni3–Ni4 pairs at 2.64 Å, none of the Ni1–Ni3 pairs at 3.66 Å and all of the Ni4–Ni4 pairs at 3.76 Å (0.4 μB on Ni)", "energy_meV_per_magnetic_atom": 6.2}]}, "structure": {"cell": {"a": 13.181, "b": 3.526, "c": 5.793, "beta": 105.22}, "sites": [["Mo", "4i", 0.2752, 0, 0.3542], ["Ni", "4i", 0.0876, 0, 0.4548], ["Ni", "4i", 0.1807, 0, 0.9096], ["Ni", "4i", 0.3609, 0, 0.8171], ["Ni", "4i", 0.4547, 0, 0.2815], ["Pd", "2a", 0, 0, 0]], "relaxed_in": "r²SCAN", "starting_structure": "a calculated one from the Alexandria database"}, "ground_state": {"method": "r²SCAN", "program": "dft", "energy_above_hull_meV_per_atom": 87}, "notes_on_the_results": {"notes": ["By their coarse meshes of k-points, the list's energies can be several meV off.", "The polarisation is averaged over about 0.1 eV, and is negative since it favours the minority spin.", "This is the lowest state found from 39 collinear starts. The list's distances and energies, per Ni, are from rougher runs with fewer k-points, on the structure relaxed from parallel spins. With the two compared states relaxed and with the full k-points, the best other state lies 5.7 meV per Ni higher. The list leaves out further states, from +6.8 up."]}}